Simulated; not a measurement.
{"formula": "La8Al2Ge", "space_group": "C2/m", "property": "plasma frequency and Fermi velocity", "method": {"name": "r²SCAN", "program": "The DFT code and BoltzTraP2 26.3.1", "known_error": "In our tests on 28 metals, its plasma frequencies missed the measured ones by 13% in the median and were mostly too high, most of all in the magnets Fe and FeSn, at 1.7 and 2.6 times the measured."}, "notes": ["BoltzTraP2 interpolated the bands from 3630 irreducible k-points. The sums over the Fermi surface are at 300 K, without spin–orbit coupling. The plasma frequency is Drude's, unscreened. All electrons are taken to have one mean free path λ, which isn't calculated. Correlations that make electrons heavier are left out."], "structure": {"cell": {"a": 19.15, "b": 5.382, "c": 6.987, "beta": 107.4}, "sites": [["La", "4i", 0.0896, 0, 0.4567], ["La", "4i", 0.1555, 0, 0.9682], ["La", "4i", 0.2837, 0, 0.7143], ["La", "4i", 0.5006, 0, 0.2343], ["Al", "4i", 0.3288, 0, 0.2826], ["Ge", "2a", 0, 0, 0]], "relaxed_in": "r²SCAN", "starting_structure": "a calculated one from the Alexandria database"}, "values": {"plasma_frequency_eV": 2.15, "rms_fermi_velocity_1e5_m_per_s": 2.61, "resistivity_times_mean_free_path_1e-16_ohm_m2": 29.8, "lowest_plasma_frequency_eV": 1.75, "highest_plasma_frequency_eV": 2.63, "resistivity_times_mean_free_path_along_best_axis_1e-16_ohm_m2": 21.6, "resistivity_times_mean_free_path_along_worst_axis_1e-16_ohm_m2": 40.5}, "ground_state": {"method": "r²SCAN", "program": "dft", "energy_above_hull_meV_per_atom": 60, "magnetic_order": "none"}, "notes_on_the_results": {"notes": ["The plasma frequency is 2.63 eV at 18° from a, 1.99 at 18° from the normal to the ab plane and 1.75 along b, with a root mean square of 2.15. On their own k-mesh, these sums have 0.81 states per eV and atom at the Fermi level.", "The resistivity times λ is 21.6 × 10⁻¹⁶ Ω m² at 10° from [10−1], 33.8 at 27° from the normal to the ab plane and 40.5 along b, with a harmonic mean of 29.8."]}, "run_times": {"this_property": ["r²SCAN single point with band energies, 10 runs (11 atoms, 144 k-points): from 15 s (bands at 70 k-points) to 86 s (bands at 1,815 k-points) on 16 vCPUs, summing to 7.4 min.", "BoltzTraP2, band interpolation and Boltzmann transport, 4 runs (11 atoms): from 2 s (9 bands, 70 irreducible k-points) to 7 s (10 bands, 1,332 irreducible k-points) on 4 vCPUs (Intel Xeon), summing to 14 s.", "BoltzTraP2, band interpolation and Boltzmann transport (11 atoms, 10 bands, 3,630 irreducible k-points): 31 s on 32 vCPUs (AMD EPYC).", "Together these used 2.3 vCPU-hours."]}}